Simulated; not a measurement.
{"what": "The least recoil energy that knocks GeH₂ off a surface, as in sputtering and in the ion step of plasma atomic layer etching", "surface": "Si₀.₅Ge₀.₅(100)-(2×1), with one H on each dimer atom, then modified (added HCl: 3 in the cell, or 2.4 per nm²)", "kick": "It's given to the group GeH₂, led by its Ge, along the outward normal.", "series": "Other records change the material, its ending, the modifier, its coverage, the kicked atoms or the angle.", "method": "Born–Oppenheimer molecular dynamics in plane-wave PAW DFT, with r²SCAN in VASP, a cutoff of 400 eV and no dipole correction. It has a shifted 2×2 mesh, Gaussian smearing of 0.08 eV, whose free energy it follows, and the PAW files Cl, Ge, H and Si.", "search": "The kicked atoms are given one common velocity, and the rest start still, at 0 K. Velocity Verlet moves them on VASP's forces, with no thermostat and a time step that keeps each move under about 0.1 Å. As bonds stretch, the electrons are solved again from spin-polarised starts, and a lower state is taken. A trial near the threshold then goes back to about where that state became the lower. The energy that it still gains is added to the outward motion of the kicked atoms and their ligands. A trial ends once the leading atom has turned back, or has come clear, with whatever it carries, by 2.5 Å more than the covalent radii's sum and at least 4 Å, or by 0.8 Å less once it's over the whole slab and pulled by under 0.2 eV/Å. One that does neither in 1.6 ps or 700 steps, or that nears the slab's next image, counts as not leaving. One that is clear counts as leaving if it has energy to spare. That is its kinetic energy along the normal, less the binding that remains and the numerical drift of the total energy, of which a hot molecule, or one with atoms that weren't kicked, is charged only its rise's share. The binding comes from the slab and the fragment calculated apart, each neutral and as it stands. Kicks are tried until one that takes it off and one that doesn't lie within 6%. That assumes that a stronger kick never does less, which can fail where the atom runs into others or can take them with it. Where that seemed likely, a weaker kick was tried too.", "limits": "This is one site and one direction, and counts only the first flight. What leaves is taken to be neutral, and the electrons stay in their lowest state that was found. Their total spin is free to change, which a real flight may be too quick for, and would then cost more. There are no vibrations, which would spread the threshold, and no spin–orbit coupling, which would lower it for a heavy open-shell atom. It isn't the ion energy at which sputtering begins, since an ion passes on only part of its energy, and that has to be turned outwards.", "check_against_measurements": "Three thresholds in r²SCAN were checked against electron-beam damage. A threshold's largest part is the energy to free an atom, which was checked by 24 elements' cohesive energies, without zero-point or spin–orbit terms. In r²SCAN those are a mean of 0.36 eV (6%) off, and the differences between elements 0.51 eV (25%), of which 94% have the right sign. The three thresholds meet the marks that were set beforehand, and those differences miss theirs, of 20%. Neither check has a surface of this sort, so it's unchecked.", "slab": "Cl₃Ge₂₈H₂₇Si₂₈, over 122 Å². The slab was cut from the bulk crystal, with 7 atomic layers and an H-capped back. The lowest 2 layers and their H are held. Of the surface before its modification: The alloy is one random arrangement, with each layer half Ge and every dimer Si–Ge, whereas Ge gathers at a real face. The modified layer is the lowest, in r²SCAN+rVV10 in our DFT code, of those that learned potentials proposed after 4,885 trial structures. A plasma leaves a layer that is less ordered, and often thicker. Its lattice is r²SCAN+rVV10's, from our DFT code. Its free atoms were relaxed in r²SCAN in VASP, to a largest force of 0.04 eV/Å.", "threshold_in_r²SCAN": {"eV": 6.25, "between_eV": [6.081, 6.415], "found": "as the middle of those two kicks, to within 2.7%", "the_Ge_leaves_just_above_it_as": "GeH₂", "ratio_to_the_frozen_removal_energy": 1.35}, "the_kicked_atoms": {"about": "In r²SCAN, before the kick. Bonds are judged by distance, up to 1.25 times the covalent radii's sum, but none is counted between a compound's cations, and only one for an H on a non-metal. Bader's charges scatter by about 0.1 e between like atoms, and divide a bond between the host's own atoms unreliably.", "kicked_mass_Da": 74.6, "depth_of_the_Ge_under_the_highest_atom_Å": 3.18, "bonds_to_the_rest_Å": {"Ge–Si": [2.39, 2.4]}, "bonds_within_the_group_Å": {"Ge–H": [1.54, 1.54]}, "Bader_charges_e": {"the_kicked_Ge": 0.35, "the_whole_group": -0.22, "mean_of_the_atoms_that_hold_it": {"Si": 0.18}}, "the_slab's_gap_on_these_k_points_eV": 1.84}, "frozen_removal_energy": {"about": "The energy to take the kicked atoms far away with every atom frozen, theirs and the slab's, as single points on the r²SCAN structure. The slab and the free atoms are each neutral, and each the lowest that a few starting spins led to. The other methods start from r²SCAN's electronic states, and only rVV10 has long-range dispersion. Nothing relaxes, so it's more than a desorption energy.", "eV": {"r²SCAN": 4.62, "r²SCAN+rVV10": 4.82, "PBEsol": 4.61, "RPBE": 3.86, "HSE06": 4.6}, "the_methods": "agree that it costs energy", "spread_eV": 0.96, "spread_%_of_r²SCAN's": 20.7, "moments_in_r²SCAN_μB": {"free GeH₂": 0, "the slab that is left": 0.0}}, "trials_in_r²SCAN": [{"kick_eV": 6.081, "outcome": "the Ge turned back", "after_fs": 274, "steps_calculated": 139, "highest_rise_of_the_group's_centre_Å": 2.47, "gained_by_changes_of_spin_state_eV": 0.01, "drift_of_the_total_energy_%_of_the_kick": 0.0}, {"kick_eV": 6.415, "outcome": "GeH₂ leaves", "after_fs": 216, "steps_calculated": 115, "highest_rise_of_the_group's_centre_Å": 3.3, "kinetic_energy_along_the_normal_eV": 0.21, "binding_that_remains_eV": 0.05, "spare_eV": 0.15, "gained_by_changes_of_spin_state_eV": 0.01, "drift_of_the_total_energy_%_of_the_kick": 0.4}, {"kick_eV": 6.768, "outcome": "GeH₂ leaves", "after_fs": 190, "steps_calculated": 114, "highest_rise_of_the_group's_centre_Å": 3.54, "kinetic_energy_along_the_normal_eV": 0.46, "binding_that_remains_eV": 0.03, "spare_eV": 0.42, "gained_by_changes_of_spin_state_eV": 0.01, "drift_of_the_total_energy_%_of_the_kick": 0.3}], "the_slowest_flight_that_left": {"about": "In r²SCAN, after the kick of 6.415 eV. The rise, the kinetic energy and the pull are along the normal, for the centre of mass of the kicked atoms with any ligands that hung on them, less any that have broken away. Their moment is that within the PAW spheres, which hold only part of it.", "columns": ["fs", "rise_Å", "kinetic_energy_eV", "the_cell's_potential_energy_eV", "pull_back_eV_per_Å", "moment_μB"], "rows": [[13.99, 0.55, 5.49, 0.87, 2.85, 0.0], [27.19, 1.02, 4.01, 2.11, 3.41, 0.0], [44.79, 1.52, 2.32, 3.56, 3.3, 0.0], [71.19, 2.02, 0.78, 5.01, 2.4, 0.0], [118.8, 2.51, 0.26, 5.47, -0.12, 0.0], [176.91, 3.0, 0.25, 4.92, 0.28, 0.0]], "hardest_pull_eV_per_Å": 3.43, "at_a_rise_of_Å": 1.15, "as_GeH₂_comes_clear": {"angle_from_the_normal_deg": 14, "kinetic_energy_of_its_sideways_motion_eV": 0.01, "kinetic_energy_of_its_rotation_and_vibration_eV": 0.2, "kinetic_energy_of_the_slab_eV": 1.07, "largest_move_of_an_atom_of_the_slab_Å": 0.43}}, "tests_of_the_method": {"The frozen removal energy in r²SCAN on a Γ-centred 3×3 mesh": {"eV": 4.62, "difference_eV": 0.0, "difference_%": -0.1}, "The frozen removal energy in r²SCAN with harder or semicore PAW files at 600 eV": {"eV": 4.62, "difference_eV": 0.0, "difference_%": 0.0}}, "structure": {"about": "In Å, with atoms counted from 0.", "cell": [[11.067, 0.0, 0.0], [0.0, 11.067, 0.0], [0.0, 0.0, 26.4]], "symbols": ["Si", "Si", "Ge", "Si", "Ge", "Si", "Ge", "Ge", "Ge", "Si", "Ge", "Si", "Si", "Si", "Ge", "Ge", "H", "H", "H", "H", "H", "H", "H", "H", "H", "H", "H", "H", "H", "H", "H", "H", "Si", "Ge", "Ge", "Si", "Ge", "Si", "Si", "Ge", "Si", "Ge", "Si", "Ge", "Si", "Ge", "Ge", "Si", "Si", "Si", "Ge", "Si", "Ge", "Ge", "Si", "Si", "Ge", "Si", "Si", "Ge", "Si", "Ge", "Si", "Ge", "H", "H", "H", "H", "H", "Cl", "H", "Ge", "Si", "Ge", "Ge", "Ge", "Si", "Ge", "Si", "H", "H", "Cl", "H", "Cl", "H", "H"], "positions": [[8.3, 5.533, 2.959], [0.0, 8.3, 2.959], [8.3, 0.0, 2.959], [0.0, 2.767, 2.959], [2.767, 5.533, 2.959], [5.533, 8.3, 2.959], [2.767, 0.0, 2.959], [5.533, 2.767, 2.959], [9.683, 4.15, 4.343], [1.383, 6.917, 4.343], [9.683, 9.683, 4.343], [1.383, 1.383, 4.343], [4.15, 4.15, 4.343], [6.917, 6.917, 4.343], [4.15, 9.683, 4.343], [6.917, 1.383, 4.343], [7.483, 4.721, 2.046], [9.133, 6.326, 2.044], [0.831, 9.102, 2.049], [10.237, 7.505, 2.044], [7.467, 10.225, 2.018], [9.121, 0.841, 2.006], [10.257, 1.954, 2.036], [0.807, 3.582, 2.037], [3.584, 6.371, 2.0], [1.93, 4.685, 2.029], [6.342, 9.119, 2.042], [4.724, 7.488, 2.036], [1.928, 10.234, 2.017], [3.598, 0.842, 2.015], [6.372, 3.599, 2.017], [4.704, 1.916, 2.021], [0.038, 5.515, 5.699], [2.72, 8.327, 5.742], [11.09, 0.007, 5.761], [2.747, 2.8, 5.67], [5.575, 5.503, 5.724], [8.257, 8.284, 5.69], [5.543, 11.065, 5.718], [8.289, 2.771, 5.793], [1.376, 4.122, 7.072], [4.192, 6.956, 7.09], [1.391, 9.708, 7.18], [4.148, 1.411, 7.05], [6.928, 4.163, 7.194], [9.631, 6.863, 7.03], [6.903, 9.671, 7.133], [9.689, 1.374, 7.112], [5.505, 8.312, 8.552], [2.798, 11.129, 8.464], [5.528, 2.77, 8.566], [8.286, 5.546, 8.525], [11.005, 8.247, 8.454], [8.367, 11.058, 8.547], [6.9, 6.928, 9.86], [4.044, 9.681, 9.828], [7.008, 1.43, 9.97], [9.75, 9.65, 9.906], [1.354, 1.362, 9.82], [8.327, 8.273, 11.24], [2.656, 2.583, 13.334], [2.227, 8.838, 11.127], [0.494, 10.595, 11.07], [2.191, 3.241, 11.113], [2.632, 8.524, 12.582], [6.191, 0.577, 10.952], [6.197, 4.992, 12.306], [7.89, 3.458, 12.467], [9.19, 7.33, 12.107], [3.667, 0.799, 13.34], [4.87, 10.454, 10.784], [2.771, 5.563, 8.438], [0.003, 2.708, 8.407], [4.118, 4.213, 9.945], [9.778, 4.152, 9.828], [1.36, 6.904, 9.924], [5.449, 5.712, 11.246], [8.559, 2.696, 11.312], [11.567, 5.035, 11.13], [9.565, 1.696, 11.921], [0.162, 10.955, 12.475], [0.94, 2.33, 14.418], [4.538, 6.687, 11.907], [3.81, 3.96, 14.312], [11.164, 5.319, 12.536], [7.474, 9.132, 12.194]], "held_atoms": [0, 1, 2, 3, 4, 5, 6, 7, 8, 9, 10, 11, 12, 13, 14, 15, 16, 17, 18, 19, 20, 21, 22, 23, 24, 25, 26, 27, 28, 29, 30, 31], "kicked_atoms": [59, 68, 85], "direction_of_the_kick": [0, 0, 1], "moves_of_over_0.2_Å_by_the_end_of_the_trial_at_6.415_eV": {"Si 54": [0.13, 0.07, -0.19], "Si 57": [-0.29, -0.33, -0.02], "Ge 59": [0.17, 0.19, 3.29], "Si 62": [-0.13, -0.2, 0.14], "H 66": [0.19, 0.08, 0.01], "H 68": [0.19, 0.53, 3.61], "Cl 69": [-0.01, 0.01, 0.22], "Si 76": [0.21, 0.14, 0.03], "H 80": [-0.07, -0.16, 0.15], "H 82": [0.22, 0.14, 0.04], "H 85": [0.34, 0.42, 3.27]}}, "run_times": ["r²SCAN relaxation in VASP (86 atoms): 585 s on 32 vCPUs (AMD EPYC).", "single point in VASP (r²SCAN), 8 runs (83 to 86 atoms): 98 to 1,726 s each on 32 vCPUs (AMD EPYC, Intel Xeon).", "single points of a free atom or molecule in VASP, in several spin states (r²SCAN), 4 runs (3 atoms): 39 to 122 s each on 16 vCPUs (AMD EPYC, Intel Xeon).", "a leg of a r²SCAN trajectory in VASP, 5 runs (86 atoms): 1,909 to 4,627 s each on 32 vCPUs (AMD EPYC, Intel Xeon).", "single points in VASP (r²SCAN, r²SCAN+rVV10, PBEsol, RPBE), 2 runs (83 to 86 atoms): 377 to 569 s each on 32 vCPUs (AMD EPYC).", "single points of a free atom or molecule in VASP, in several spin states (r²SCAN, r²SCAN+rVV10, PBEsol, RPBE) (3 atoms): 119 s on 16 vCPUs (AMD EPYC).", "r²SCAN single point in VASP, with Bader's charges by critic2 (86 atoms): 122 s on 32 vCPUs (AMD EPYC).", "single points in VASP (r²SCAN, HSE06), 2 runs (83 to 86 atoms): 815 to 1,919 s each on 32 vCPUs (AMD EPYC, Intel Xeon).", "single points of a free atom or molecule in VASP, in several spin states (r²SCAN, HSE06) (3 atoms): 96 s on 16 vCPUs (AMD EPYC)."]}